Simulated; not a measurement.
{"formula": "GaHfSe", "space_group": "P4/nmm", "property": "optical response and colour of a metal", "method": {"name": "r²SCAN", "program": "dft", "known_error": "In our tests on 21 metals, its reflectance near 633 nm missed the measured one by 4 percentage points in the median, but by 19 to 28 in copper, TiN and AuAl₂, and in an earlier test by 38 in VN."}, "notes": ["The spectrum is that of independent particles, without local fields or spin–orbit coupling. The free electrons' damping isn't calculated, but taken as 0.1 eV. The transitions between bands are smeared by 0.1 eV, and their lifetimes, which would smooth peaks and dips, are left out.", "A reflectance is a flat surface's at normal incidence, and the colour is that of its mirror reflection in daylight. They and ε are means over polarisations. The film is free-standing and has that mean ε, and the sunlight is AM1.5G. The sphere is far smaller than the wavelength, and a value for a range is a mean over photon energy. The dip is the lowest clear local minimum from 390 to 750 nm, and its place is only rough.", "The lowest plasmon is taken as the first energy at which ε₁ rises through zero with an ε₂ under 2, or under 5 if that zero is sharp. The strongest peak of energy loss can lie far higher. Over 8 eV ε₁ often grazes zero, so the plasmon can be many eV wide, and another zero could have counted. Its energy hasn't been tested against measurement."], "structure": {"origin_choice": 2, "cell": {"a": 3.654, "c": 8.475}, "sites": [["Ga", "2a", 0.75, 0.25, 0], ["Hf", "2c", 0.25, 0.25, 0.2701], ["Se", "2c", 0.25, 0.25, 0.6183]], "relaxed_in": "r²SCAN", "starting_structure": "a calculated one from the Alexandria database"}, "values": {"unscreened_plasma_energy_of_free_electrons_eV": 4.81, "least_unscreened_plasma_energy_over_polarisations_eV": 1.35, "polarisation_of_plasmon_and_onset": "across c", "lowest_plasmon_eV": 19.06, "interband_onset_eV": null, "reflectance_percent": {"450 nm": 35, "550 nm": 35, "633 nm": 41, "650 nm": 41}, "permittivity_at_633_nm": {"ε1": 6.2, "ε2": 11}, "dip_in_reflectance": {"wavelength_nm": 510, "reflectance_percent": 33}, "interband_ε2": {"0.5 eV": 12, "0.75 eV": 8.2, "1 eV": 7.3, "1.25 eV": 12, "1.5 eV": 9.0, "2 eV": 11, "3 eV": 9.5, "5 eV": 12}, "colour_CIELAB": {"L*": 67, "a*": 6, "b*": 2, "C*": 6}, "sunlight_absorbed_by_an_opaque_piece_percent": 52, "daylight_through_a_10_nm_film_percent": 40, "width_of_hyperbolic_range_eV": 0.37, "absorption_of_a_small_sphere_in_water_um2_per_um3": {"400 to 700 nm": 14, "700 to 1350 nm": 9.1}, "mean_interband_ε2_from_800_to_2500_nm": 9.3}, "ground_state": {"method": "r²SCAN", "program": "dft", "energy_above_hull_meV_per_atom": 66, "magnetic_order": "none"}, "notes_on_the_results": {"notes": ["The free electrons' plasma energy is 4.81 eV (5.8 across c and 1.4 along c). The plasmon is given for light polarised across c, where the crystal conducts best. That polarisation's ε₁ first rises through zero at 1.62 eV, but with an ε₂ of 7.8 that is too damped to count as a plasmon. The lowest zero that is sharp, or has little loss, is the plasmon at 19.06 eV.", "Up to 8 eV, the mean ε₂ of the transitions between bands has local peaks of 11 at 2.0 eV, 16 at 3.8 eV and 14 at 5.8 eV. For light polarised across c, the ε₂ of the transitions between bands is already over 1 at 0.3 eV, the lowest energy that is looked at, so no onset is given. A clear window, in which it stays under 1 just above the plasmon, is looked for only where the plasmon lies under 5 eV.", "At 633 nm, depending on the polarisation, it reflects 39% across c and 45% along c, a contrast of 6 points.", "Between 0.5 and 5 eV, a small sphere of it in water absorbs with its most prominent peak at 1.56 eV, where its cross-section for each volume is 15 μm² per μm³ and ε is −2.0 + 7.6i for the polarisation that absorbs most. By 5 eV that cross-section has risen further, to 41. The sphere's plasmon needs ε₁ near −3.5 and a small ε₂.", "From 0.75 eV to 1.12 eV the crystal is hyperbolic: ε₁ is negative for one polarisation and positive for another, and in both larger in size than ε₂. The loss matters least at 1.00 eV, where ε is −19 + 7.9i across c and 16 + 13i along c. Its lower end is set by the positive ε₁, and just beyond it ε is 15 + 15i along c. Its upper end is set by the negative ε₁, and just beyond it ε is −9.6 + 9.8i across c."]}, "run_times": {"this_property": ["r²SCAN single point with independent-particle optics (6 atoms, 576 k-points, 100 bands, k·p interpolation between the k-points): 98 s on 4 vCPUs (AMD EPYC)."]}}